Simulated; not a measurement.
{"formula": "TlCeBr6", "space_group": "R-3", "property": "magnetic ground state among collinear orders", "method": {"name": "r²SCAN+rVV10", "program": "dft", "known_error": "On compounds of Ce, Yb and the actinides in our tests, it told rightly whether a magnet has a net moment or is an antiferromagnet in 29 of 41, and gave moments to 30 of 43 that have no magnetic order. Its competing phases and elements may have used any of our builds. Put on one zero, their energies agreed within 0.13 meV per atom in nine of ten, but about one magnetic run in fifty ended in another state."}, "notes": ["The moments are spins alone, and a site's is that within a sphere whose radius is about 0.4 of its atom's shortest bond.", "The values with spin–orbit coupling rest on a further run, with no atom moved and the spins started along c. All the others leave it out.", "r²SCAN leaves the 4f electron of trivalent Ce at the Fermi level, which can make an insulator a metal. A partly filled 4f shell has several states in r²SCAN, and a calculation can end in one that is up to 0.1 eV per atom above the lowest.", "Without a U, r²SCAN+rVV10 can turn an insulating oxide or halide with moments into a metal.", "r²SCAN+rVV10 can give a metal moments that are too large, or that the real one lacks, and can choose the wrong order.", "The moment on Ce is the spin alone, without the orbital moment, which opposes the spin and is usually larger."], "caution": "Some of these results are doubtful; see the notes after them.", "structure": {"cell": {"a": 6.9, "c": 19.37}, "sites": [["Tl", "3a", 0, 0, 0], ["Ce", "3b", 0, 0, 0.5], ["Br", "18f", -0.0101, 0.3427, 0.0843]], "relaxed_in": "r²SCAN+rVV10", "starting_structure": "a calculated one from the Alexandria database"}, "values": {"magnetic_order": "ferromagnetic", "kind_of_order_is_decided_in_this_method": false, "net_moment_μB_per_formula_unit": 0.94, "magnetisation_T": 0.041, "site_moments_μB": {"Tl": 0.17, "Ce": 0.35, "Br": 0.04}, "with_spin_orbit": {"sizes_of_spin_moments_μB": {"Tl": 0.18, "Ce": 0.34}, "net_spin_moment_μB_per_formula_unit": 0.95}, "without_it_on_the_same_k_points": {"sizes_of_spin_moments_μB": {"Tl": 0.18, "Ce": 0.36}, "net_spin_moment_μB_per_formula_unit": 0.97}, "list_of_orders": [{"order": "parallel spins", "energy_meV_per_magnetic_atom": 0}, {"order": "spins opposed in 2/3 of the Tl–Tl pairs at 6.90 Å and 2/3 of the Ce–Ce pairs at 6.90 Å (0.2 μB on Ce)", "energy_meV_per_magnetic_atom": 1.9}, {"order": "spins opposed in none of the Tl–Tl pairs at 6.90 Å and 1/3 of the Ce–Ce pairs at 6.90 Å (0.2 μB on only half of the Tl)", "energy_meV_per_magnetic_atom": 14.0}]}, "ground_state": {"method": "r²SCAN+rVV10", "program": "dft", "energy_above_hull_meV_per_atom": 88}, "notes_on_the_results": {"notes": ["By their coarse meshes of k-points, the list's energies can be several meV off.", "The polarisation is averaged over about 0.1 eV, and is negative since it favours the minority spin.", "The magnetic order is undecided, since the lowest states are too close to rank with confidence. One of them has opposed spins and no net moment, and the values are for another.", "No state is clearly lower than this one, of those found from eight collinear starts. The list's distances and energies, per Ce, are from rougher runs with fewer k-points, on the structure relaxed from parallel spins. With the two compared states relaxed and with the full k-points, the best other state lies 0.2 meV per Ce lower. That is so slight that parallel spins are shown by convention. The list leaves out further states, from +23 up.", "The minority spin has a gap of 1.28 eV, with the Fermi level within 0.05 eV of its upper edge."]}}